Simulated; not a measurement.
{"formula": "CdS", "space_group": "Pmmn", "property": "phonon spectrum", "method": {"name": "harmonic phonons by finite displacements in r²SCAN+rVV10", "program": "The DFT code for the forces and phonopy 4.13 for the interpolation, with our own scripts for the force constants and sums", "known_error": "In our tests of r²SCAN on insulators without moments, the highest optical frequency at Γ, without any longitudinal shift, was typically 1.3% from the measured one (91 crystals) and the entropy at 298 K 1.2% (62), with nine in ten within about 6 and 4%, but one soft polar mode was 30% too low."}, "notes": ["The force constants are from frozen waves at 8 distinct wavevectors, on a superlattice that is at least 8 Å across.", "The LO–TO splitting is from Born charges and ε∞ found by perturbation theory with r²SCAN.", "The sums over the modes are given whether or not the crystal survives to each temperature, and leave out anharmonicity and thermal expansion.", "An instability between the calculated wavevectors could be missed, as could a weak one to a uniform strain.", "The Debye temperature is that of a Debye spectrum with the same mean frequency, and can lie far from the usual one, which rests on the sound waves.", "The dispersion's lines are in the reciprocal axes of the conventional cell, and run from Γ up to the wave that doubles the primitive cell. A point with * is interpolated, which is least sure for the lowest branches, and can make a real mode imaginary. At ζ = 0 the longitudinal modes have their shift for that direction. On a superlattice under 10 Å across, a low mode with * can be off by half or more, as one was in our test of HfVGe. Here the interpolation may well make the lowest modes too soft.", "Wavevectors q are in the reciprocal axes of the conventional cell.", "The remaining notes are on the crystal's structure and ground state.", "The gap in r²SCAN+rVV10 is typically 20 to 30% too narrow, by our tests."], "caution": "Some of these results are doubtful; see the notes after them.", "values": {"has_imaginary_modes": false, "highest_frequency_cm-1": 346, "optical_frequencies_at_gamma_cm-1": [29, 34, 38, 44, 45, 53, 53, 54, 69, 78, 95, 113, 114, 131, 152, 187, 194, 198, 211, 227, 235, 238, 250, 250, 270, 274, 280, 283, 286, 296, 322, 330, 336], "frequencies_at_zone_boundary_cm-1": {"q = (0, 0, 1/2)": [14, 24, 29, 34, 36, 38, 40, 47, 50, 53, 57, 62, 76, 105, 120, 121, 127, 138, 186, 200, 203, 227, 235, 237, 249, 250, 250, 264, 264, 266, 279, 280, 312, 320, 331, 346], "q = (0, 1/2, 0)": [18, 18, 21, 21, 43, 43, 51, 51, 54, 54, 58, 58, 73, 73, 118, 118, 142, 142, 190, 190, 210, 210, 230, 230, 245, 245, 272, 272, 279, 279, 292, 292, 317, 317, 334, 334], "q = (0, 1/2, 1/2)": [25, 25, 29, 29, 39, 39, 43, 43, 52, 52, 55, 55, 97, 97, 111, 111, 138, 138, 190, 190, 219, 219, 236, 236, 249, 249, 259, 259, 264, 264, 279, 279, 313, 313, 341, 341], "q = (1/2, 0, 1/2)": [36, 36, 39, 39, 54, 54, 55, 55, 68, 68, 69, 69, 121, 121, 123, 123, 147, 147, 201, 201, 205, 205, 255, 255, 263, 263, 270, 270, 292, 292, 304, 304, 306, 306, 319, 319], "q = (1/2, 1/2, 1/2)": [40, 40, 45, 45, 49, 49, 57, 57, 66, 66, 69, 69, 114, 114, 126, 126, 147, 147, 203, 203, 204, 204, 257, 257, 259, 259, 273, 273, 292, 292, 303, 303, 307, 307, 318, 318], "q = (1/2, 0, 0)": [41, 41, 44, 44, 53, 53, 58, 58, 60, 60, 71, 71, 107, 107, 127, 127, 148, 148, 202, 202, 210, 210, 260, 260, 265, 265, 273, 273, 295, 295, 298, 298, 305, 305, 319, 319], "q = (1/2, 1/2, 0)": [42, 42, 48, 48, 52, 52, 54, 54, 61, 61, 72, 72, 114, 114, 118, 118, 151, 151, 203, 203, 209, 209, 262, 262, 267, 267, 269, 269, 295, 295, 297, 297, 310, 310, 317, 317]}, "dispersion_cm-1": {"(ζ, 0, 0)": {"ζ = 0": [0, 0, 0, 29, 34, 38, 44, 45, 53, 53, 54, 69, 78, 95, 113, 114, 131, 152, 187, 194, 198, 211, 235, 238, 250, 250, 267, 274, 280, 283, 286, 295, 296, 322, 330, 336], "ζ = 1/4*": [11, 19, 32, 38, 42, 52, 53, 63, 65, 69, 71, 75, 77, 116, 119, 120, 124, 152, 192, 200, 200, 209, 249, 251, 255, 264, 274, 276, 282, 284, 292, 295, 299, 318, 321, 329], "ζ = 1/2": [41, 41, 44, 44, 53, 53, 58, 58, 60, 60, 71, 71, 107, 107, 127, 127, 148, 148, 202, 202, 210, 210, 260, 260, 265, 265, 273, 273, 295, 295, 298, 298, 305, 305, 319, 319]}, "(0, ζ, 0)": {"ζ = 0": [0, 0, 0, 29, 34, 38, 44, 45, 53, 54, 55, 69, 78, 95, 113, 114, 131, 152, 187, 194, 207, 211, 227, 235, 238, 250, 270, 274, 278, 283, 286, 296, 314, 322, 330, 336], "ζ = 1/4*": [9, 10, 25, 25, 35, 40, 44, 46, 54, 54, 54, 70, 76, 82, 115, 118, 134, 149, 188, 192, 208, 211, 228, 233, 241, 248, 271, 273, 278, 281, 288, 295, 315, 320, 332, 336], "ζ = 1/2": [18, 18, 21, 21, 43, 43, 51, 51, 54, 54, 58, 58, 73, 73, 118, 118, 142, 142, 190, 190, 210, 210, 230, 230, 245, 245, 272, 272, 279, 279, 292, 292, 317, 317, 334, 334]}, "(0, 0, ζ)": {"ζ = 0": [0, 0, 0, 29, 34, 38, 44, 45, 53, 53, 54, 69, 78, 96, 113, 114, 135, 152, 187, 194, 198, 227, 229, 235, 238, 250, 250, 270, 274, 280, 283, 296, 316, 325, 330, 336], "ζ = 1/4*": [18, 22, 26, 32, 38, 38, 42, 43, 47, 54, 55, 64, 66, 111, 116, 119, 124, 147, 186, 198, 199, 228, 232, 235, 243, 249, 253, 265, 267, 270, 285, 287, 313, 321, 331, 344], "ζ = 1/2": [14, 24, 29, 34, 36, 38, 40, 47, 50, 53, 57, 62, 76, 105, 120, 121, 127, 138, 186, 200, 203, 227, 235, 237, 249, 250, 250, 264, 264, 266, 279, 280, 312, 320, 331, 346]}}, "density_of_states": {"bin_width_cm-1": 20, "percent_of_modes": [1, 9, 12, 11, 1, 7, 4, 3, 0, 4, 7, 1, 8, 10, 8, 7, 4, 0]}, "mean_frequency_cm-1": 169, "mean_frequency_by_element_cm-1": {"Cd": 98, "S": 240}, "debye_temperature_of_the_mean_frequency_K": 324, "widest_gap_cm-1": 34, "branch_groups": [{"branches": 18, "range_cm-1": [0, 152], "kinetic_energy_percent": {"Cd": 87, "S": 13}}, {"branches": 18, "range_cm-1": [186, 346], "kinetic_energy_percent": {"S": 87, "Cd": 13}}], "zero_point_energy_meV_per_atom": 31.4, "vibrational_free_energy_meV_per_atom": {"50 K": 30, "100 K": 24, "200 K": 0, "298 K": -35, "600 K": -183, "1000 K": -438}, "vibrational_entropy_J_per_K_mol_atoms": {"50 K": 7.7, "100 K": 16.1, "200 K": 29.1, "298 K": 38.0, "600 K": 54.8, "1000 K": 67.4}, "isochoric_heat_capacity_J_per_K_mol_atoms": {"50 K": 9.2, "100 K": 15.5, "200 K": 21.4, "298 K": 23.2, "600 K": 24.5, "1000 K": 24.8}, "isochoric_specific_heat_at_298_K_J_per_g_K": 0.321, "mean_on_site_force_constant_N_per_m": {"Cd": 97, "S": 121}, "rms_displacement_along_one_axis_at_298_K_Å": null, "rms_displacement_along_one_axis_at_0_K_Å": null, "rms_displacement_by_axis_at_298_K_Å": null}, "measured": ["Measured on CdS (P63mc): Debye temperature 215 K (from elastic constants, low-temperature limit, T = 0).", "Measured on CdS (P63mc): Debye temperature 219 K.", "Measured on CdS (wurtzite, P63mc): heat capacity 47.4 J/(mol K) (298 K).", "Measured on CdS (P63mc): heat capacity 48.7 J/(mol K) (298 K).", "Measured on CdS (P63mc): heat capacity 47.6 J/(mol K), or 23.8 J/(K·mol of atoms) (300 K).", "Measured on CdS (F-43m): highest zone-centre phonon 246 cm⁻¹ (film, 4.1 nm, 100 K, in situ resonant Raman).", "Measured on CdS (P63mc): standard entropy 71.1 J/(mol K) (298 K).", "Measured on CdS (P63mc): standard entropy 17 cal/(mol K) (298.16 K).", "Measured on CdS (greenockite, P63mc): standard entropy 16.8 cal/(mol K), or 35.15 J/(K·mol of atoms) (298.15 K)."], "structure": {"origin_choice": 2, "cell": {"a": 4.163, "b": 12.899, "c": 6.083}, "sites": [["Cd", "2a", 0.25, 0.25, 0.0881], ["Cd", "4e", 0.25, 0.6044, 0.4188], ["S", "2b", 0.25, 0.75, 0.1473], ["S", "4e", 0.25, 0.0945, 0.3406]], "relaxed_in": "r²SCAN+rVV10", "starting_structure": "a calculated one from the Alexandria database"}, "ground_state": {"method": "r²SCAN+rVV10", "program": "dft", "energy_above_hull_meV_per_atom": 101, "magnetic_order": "none"}, "notes_on_the_results": {"notes": ["No mode is imaginary at the wavevectors that were calculated. Between them the interpolation dips to 16i cm⁻¹ in a few modes, which is probably its own error. Calculated directly at q = (1/6, 0, 0), where it gave 16i, the lowest mode is 19 cm⁻¹.", "The optical frequencies at Γ are without the shift of the longitudinal modes, which takes none above the highest.", "The zone's boundary is listed only where a wave doubles the cell. The softest mode there has 77% of its kinetic energy on Cd and 23% on S.", "The displacements are unsettled and may be far off, and the sums at 50 to 200 K are less sure than the rest, since they rest on the longest waves, which the interpolation makes too soft.", "The remaining notes are on the crystal's structure and ground state.", "The crystal lies 101 meV per atom above another structure of this formula, a measured one (COD 1011054) in space group P6_3mc."]}, "run_times": {"this_property": ["r²SCAN+rVV10 single point, 2 runs (12 atoms): 23 s (72 k-points) and 31 s (96 k-points) on 4 vCPUs (Intel Xeon).", "r²SCAN+rVV10 single point, 58 runs: from 9 s (24 atoms, 48 k-points) to 2.2 min (72 atoms, 12 k-points) on 16 vCPUs, summing to 31 min.", "r²SCAN DFPT permittivity and Born charges with their ground state (12 atoms, 60 k-points, further k-points of its own for the field's response): 60 s on 16 vCPUs (Intel Xeon).", "phonopy, phonon spectrum and thermal properties from given force constants (12 atoms): 4 s on 4 vCPUs (Intel Xeon).", "phonopy, phonon density of states from given force constants (12 atoms): 2 s on 4 vCPUs (Intel Xeon).", "phonopy, phonon dispersion from given force constants (12 atoms): 2 s on 4 vCPUs (Intel Xeon).", "Together these used 8.7 vCPU-hours."]}}